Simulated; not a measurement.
{"formula": "Ca4Cu2Zn3", "space_group": "C2/m", "property": "orbital make-up of the electronic states", "method": {"name": "r²SCAN, with Löwdin's projections of the states", "program": "our DFT code", "known_error": "In our tests on 61 crystals, our DFT code and VASP agreed within 0.05 eV on a centre and 1 point on a share nine times in ten, but another choice of orbitals often changes a share by 10 to 60% of itself, and typically moves a centre by 0.1 eV, or by 0.3 for an early metal's d and 0.7 for a metal's p."}, "notes": ["Our DFT code projects the states on free atoms' orbitals, made orthogonal by Löwdin's method, and our own script averages over energy, so counts and shares are approximate.", "A shell's centre is the mean energy of the middle 80% of its filled states, over all its element's atoms, and its marks are the means around their 10% and 90% points. Its count includes its share of the bonds, so a formally empty shell has one too.", "In our tests against measurement (in arXiv:1505.05245 and arXiv:2007.11150), r²SCAN put the d states of Zn and Cd 1.6 to 3.2 eV too high.", "Energies are from the Fermi level, and states are counted down to −12 eV, or −17 for Zn 3d. A shell may have gaps between its marks, so its centre is a mean and needn't be a level. Weight in a distant band can pull a mark far out, and the centre too.", "Densities of states are of both spins, and are converged to about 5%, except beside narrow peaks and in dips. Those at the Fermi level are averaged over about 0.1 eV, so beside a steep edge they take in its tail.", "The empty d shell of Ca is projected on for the shares, and not for the counts.", "The d shell of Ca is wide enough to take in part of the neighbours' states, so its weight at the Fermi level can be too high."], "caution": "Some of these results are doubtful; see the notes after them.", "values": {"filled_shells": {"Cu 3d": {"electrons_per_atom": 9.8, "centre_eV": -3.25, "lower_mark_eV": -3.7, "upper_mark_eV": -2.8}, "Zn 3d": {"electrons_per_atom": 10.0, "centre_eV": -7.34, "lower_mark_eV": -7.7, "upper_mark_eV": -7.1}}, "states_at_the_fermi_level_per_eV_per_atom": 0.51, "mean_states_per_eV_per_atom_in_ranges_from_the_fermi_level": {"−1.5 to 0 eV": 0.46, "−0.3 to 0 eV": 0.55, "0 to 0.3 eV": 0.55, "0 to 1.5 eV": 0.66}, "shares_at_the_fermi_level_percent": {"Ca 3d": 49, "Cu 3d": 3, "the rest": 48}, "states_at_the_fermi_level_per_eV_per_atom_of_its_element": {"Ca 3d": 0.55, "Cu 3d": 0.067, "Zn 3d": 0.006}}, "structure": {"cell": {"a": 15.925, "b": 3.904, "c": 7.172, "beta": 109.26}, "sites": [["Ca", "4i", 0.2338, 0, 0.1974], ["Ca", "4i", 0.4253, 0, 0.6239], ["Cu", "4i", 0.4081, 0, 0.0418], ["Zn", "2a", 0, 0, 0], ["Zn", "4i", 0.0975, 0, 0.7465]], "relaxed_in": "r²SCAN", "starting_structure": "a calculated one from the Alexandria database"}, "ground_state": {"method": "r²SCAN", "program": "our DFT code", "energy_above_hull_meV_per_atom": 43, "magnetic_order": "none"}, "notes_on_the_results": {"notes": ["Within 1.5 eV of the Fermi level the density of states, per eV and atom and averaged over about 0.1 eV, is highest (0.79) at +0.60 eV. Within 1.5 eV of the Fermi level it is lowest (0.34) at −1.15 eV.", "The rest of the states lies in shells that aren't named, such as most elements' outer s, or in no orbital, as between the atoms. At the Fermi level it is so large that the named shells are a poor description. Most metals' empty p shells aren't projected on, so their neighbours' counts and shares take in part of that weight."]}, "run_times": {"this_property": ["Our DFT code, r²SCAN single point with density of states, 2 runs (9 atoms, 486 k-points, 2,890-point k-mesh for the density of states): 54 to 57 s each on 16 vCPUs (AMD EPYC).", "Of these, the runs added for the analysis of the shells (methods run: r²SCAN) used 14 vCPU-minutes.", "Of these, the runs added for the analysis of the Fermi level (methods run: r²SCAN) used 15 vCPU-minutes.", "A calculation may also rest on runs that weren't added for it."]}}